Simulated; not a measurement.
{"formula": "CaWON2", "space_group": "Pmc2_1", "property": "surface energy and band edges", "of": {"face": "(1 1 0)", "termination": "O, with N at 1.16 Å beneath it as cut"}, "method": {"name": "r²SCAN on a slab, with HSE06 for the band edges that are marked so", "program": "dft", "known_error": "In our tests on ten faces, ionisation energies were on average 0.4 eV off in HSE06 and 0.8 in r²SCAN, and up to 1.1 and 1.7 too low (MgO), and seven faces' affinities 0.3 and 0.4 eV off on average, and up to 0.9 and 1.2; the surface energy is untested."}, "notes": ["The cut isn't flat, but goes round some atoms.", "The cut breaks 9.7 Ca–O (2.46 to 2.74 Å), 4.9 Ca–N (2.57 Å), 4.9 W–N (1.93 Å) and 4.9 W–O (1.91 Å) bonds per nm², for the two new faces together.", "The slab is bare and stoichiometric. A learned potential (PET-OMat) chose its cut and starting positions, from which r²SCAN relaxed it, with its middle held. A reconstruction may have been missed.", "The values leave out spin–orbit coupling.", "The remaining notes are on the crystal's structure and ground state.", "The gap in r²SCAN is typically 20 to 30% too narrow, by our tests."], "caution": "Some of these results are doubtful; see the notes after them.", "values": {"surface_energy_J_per_m2": 0.92, "ionisation_energy_eV": 5.9, "electron_affinity_eV": 4.13, "ionisation_energy_hse06_eV": 6.43, "electron_affinity_hse06_eV": 3.99, "gap_at_face_eV": 1.77, "tensile_surface_stress_averaged_over_directions_N_per_m": 1.9, "outer_atoms_move_out_from_slab_middle_A": {"O": 0.05}}, "structure": {"cell": {"a": 3.626, "b": 6.101, "c": 5.801}, "sites": [["Ca", "2a", 0, 0.1614, 0], ["W", "2b", 0.5, 0.3154, 0.4797], ["O", "2b", 0.5, 0.1027, 0.7203], ["N", "2a", 0, 0.2299, 0.4074], ["N", "2b", 0.5, 0.431, 0.1347]], "relaxed_in": "r²SCAN", "starting_structure": "a calculated one from the Open Quantum Materials Database", "slab": {"atoms": 60, "thickness_A": 18.7, "surface_cell": {"a": 5.8, "b": 7.1, "gamma": 90.0}}}, "ground_state": {"method": "r²SCAN", "program": "dft", "energy_above_hull_meV_per_atom": 0, "magnetic_order": "none"}, "notes_on_the_results": {"notes": ["Relaxing forms new W–O bonds of 1.79 Å in place of severed ones.", "It moves O atoms by up to 1.7 Å, so the values are of a face that has rearranged, and may no longer end as it was cut.", "The surface stress isn't converged with thickness: a thinner slab gives 2.3 N/m."]}, "run_times": {"this_property": ["The learned potential PET-OMat, first guess at the structure, which DFT may not use (10 atoms): 13 s on 4 vCPUs (AMD EPYC).", "The learned potential PET-OMat, screening and relaxations of candidate slabs, 4 runs (at most 128 atoms): from 2.0 min (1 face) to 12 min (12 faces) on 16 vCPUs, summing to 19 min.", "r²SCAN relaxation in a fixed cell, 4 runs (cell with vacuum): from 12 s (40 atoms, 15 k-points, 5 steps) to 39 s (40 atoms, 9 k-points, 16 steps) on 16 vCPUs (AMD EPYC), summing to 92 s.", "r²SCAN single point, 7 runs: from 14 s (10 atoms, 108 k-points) to 52 s (40 atoms, 6 k-points, cell with vacuum) on 4 vCPUs, summing to 2.9 min.", "r²SCAN single point, 9 runs: from 12 s (40 atoms, 12 k-points, cell with vacuum) to 71 s (50 atoms, 105 k-points, cell with vacuum) on 16 vCPUs (AMD EPYC), summing to 4.4 min.", "r²SCAN single point with band energies, 2 runs (cell with vacuum): 36 s (40 atoms, 24 k-points, bands at 33 k-points) and 50 s (60 atoms, 12 k-points, bands at 22 k-points) on 16 vCPUs (AMD EPYC).", "r²SCAN single point with band energies, 2 runs (10 atoms, bands at 1 k-point): 5 s (64 k-points) and 10 s (54 k-points) on 4 vCPUs.", "HSE06 single point with band energies (10 atoms, 64 k-points, bands at 4 k-points): 12 s on 16 vCPUs (AMD EPYC).", "HSE06 single point, 2 runs (cell with vacuum): 50 s (40 atoms, 6 k-points) and 65 s (30 atoms, 12 k-points) on 16 vCPUs.", "Together these used 7.7 vCPU-hours.", "These runs were for 4 cuts of its faces together."]}}